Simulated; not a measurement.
{"formula": "La3Pt8Ga3", "space_group": "C2/m", "property": "plasma frequency and Fermi velocity", "method": {"name": "r²SCAN", "program": "The DFT code and BoltzTraP2 26.3.1", "known_error": "In our tests on 28 metals, its plasma frequencies missed the measured ones by 13% in the median and were mostly too high, most of all in the magnets Fe and FeSn, at 1.7 and 2.6 times the measured."}, "notes": ["BoltzTraP2 interpolated the bands from 1566 irreducible k-points. The sums over the Fermi surface are at 300 K, without spin–orbit coupling. The plasma frequency is Drude's, unscreened. All electrons are taken to have one mean free path λ, which isn't calculated. Correlations that make electrons heavier are left out."], "values": {"plasma_frequency_eV": 3.15, "rms_fermi_velocity_1e5_m_per_s": 4.76, "resistivity_times_mean_free_path_1e-16_ohm_m2": 25.1, "lowest_plasma_frequency_eV": 2.36, "highest_plasma_frequency_eV": 4.15, "resistivity_times_mean_free_path_along_best_axis_1e-16_ohm_m2": 15.5, "resistivity_times_mean_free_path_along_worst_axis_1e-16_ohm_m2": 39.8}, "structure": {"cell": {"a": 16.187, "b": 4.351, "c": 9.097, "beta": 121.28}, "sites": [["La", "2a", 0, 0, 0], ["La", "4i", 0.2947, 0, 0.3383], ["Pt", "4i", 0.1097, 0, 0.3816], ["Pt", "4i", 0.1312, 0, 0.8339], ["Pt", "4i", 0.3558, 0, 0.7598], ["Pt", "4i", 0.4917, 0, 0.3185], ["Ga", "2c", 0, 0, 0.5], ["Ga", "4i", 0.3212, 0, 0.9969]], "relaxed_in": "r²SCAN", "starting_structure": "a calculated one from the Alexandria database"}, "ground_state": {"method": "r²SCAN", "program": "dft", "energy_above_hull_meV_per_atom": 0, "magnetic_order": "none"}, "notes_on_the_results": {"notes": ["The plasma frequency is 4.15 eV along b, 2.64 at 2° from a and 2.36 at 2° from the normal to the ab plane, with a root mean square of 3.15. On their own k-mesh, these sums have 0.33 states per eV and atom at the Fermi level.", "The resistivity times λ is 15.5 × 10⁻¹⁶ Ω m² along b, 33.5 at 5° from a and 39.8 at 5° from the normal to the ab plane, with a harmonic mean of 25.1."]}, "run_times": {"this_property": ["r²SCAN single point with band energies, 8 runs (14 atoms, 189 k-points): from 18 s (bands at 85 k-points) to 60 s (bands at 783 k-points) on 16 vCPUs (AMD EPYC), summing to 5.5 min.", "BoltzTraP2, band interpolation and Boltzmann transport, 4 runs (14 atoms, 7 bands): from 3 s (85 irreducible k-points) to 12 s (1,566 irreducible k-points) on 4 vCPUs (Intel Xeon), summing to 22 s.", "Together these used 90 vCPU-minutes."]}}